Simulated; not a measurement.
{"formula": "NdPt2Ge2", "space_group": "I4/mmm", "property": "electric field gradients and quadrupole couplings", "method": {"name": "r²SCAN", "program": "our DFT code", "known_error": "In our tests on 74 crystals, 83 quadrupole couplings of various elements lay typically 10% from the measured ones, and within 25% four times in five, though small ones can be far off."}, "notes": ["Spin–orbit coupling is left out, which can move the gradients at and beside Pt. In our tests it moved some heavy elements' by next to nothing, and Bi's in Bi₂Se₃ by over half.", "In our tests on five metals of lanthanides with 4f in the core, each relaxed in both codes, our DFT code's and VASP's gradients at atoms other than the lanthanide and Pt differed by up to a quarter, and small ones and their asymmetries by more.", "The remaining notes are on the crystal's structure and ground state.", "A real form can lie above another if it is made at high pressure or temperature. DFT can also misrank two forms, as r²SCAN puts rutile above anatase, and hcp Co above bcc.", "Nd is calculated as trivalent, with its 4f electrons held in the core, so their moment and levels are left out. Its PAW file is pslibrary's, regenerated with an added f projector that was set by agreement with VASP.", "The ground state's values with spin–orbit coupling are our DFT code's without it, plus the changes that VASP finds in r²SCAN, since our DFT code can't add it with our PAW files that hold 4f electrons in the core."], "caution": "Some of these results are doubtful; see the notes after them.", "values": {"sites": null}, "structure": {"cell": {"a": 4.369, "c": 10.006}, "sites": [["Nd", "2a", 0, 0, 0], ["Pt", "4d", 0, 0.5, 0.25], ["Ge", "4e", 0, 0, 0.375]], "relaxed_in": "r²SCAN", "starting_structure": "a calculated one from the Materials Project"}, "ground_state": {"method": "r²SCAN", "program": "our DFT code", "energy_above_hull_meV_per_atom": 101, "magnetic_order_without_4f_moments": "none"}, "notes_on_the_results": {"notes": ["The gradients are for atoms at rest. Vzz is the tensor's principal value of largest size, in 10²¹ V/m², and η its asymmetry. None is given as a value, since a gradient at Pt didn't settle.", "The gradient at Pt didn't settle, since its Vzz of about +0.39 changes by 0.17 on a coarser mesh of k-points.", "Vzz at other sites: Nd −4.78, Ge +4.87. Vzz at Nd is unsure, since the 4f electrons are frozen as a round shell, which leaves out their own gradient.", "At another element's site that isn't called unsure, a coarser mesh of k-points may change the gradient by up to a quarter, or by 0.04 × 10²¹ V/m² where it is small.", "The remaining notes are on the crystal's structure and ground state.", "The crystal lies 101 meV per atom above another structure of this formula, one built by analogy with a form of LaPt₂Ge₂, in space group P2_1/c."]}, "run_times": {"this_property": ["Our DFT code, r²SCAN single point with electric field gradients, 2 runs (5 atoms, 800 eV cutoff): 32 s (2,025 k-points) and 60 s (4,096 k-points) on 4 vCPUs (AMD EPYC)."]}}